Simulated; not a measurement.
{"series": "Selective deposition: a molecule's loss from a layer of pyridine on bare Cu(111), by each co-reactant", "what_changes": "the co-reactant", "about": "These values are gathered from the members' own records, and the series may have further members that aren't given here. A pair of members is compared in the methods that have both. The methods disagree on it if two put it in opposite orders, each by more than any stated margin, and it's otherwise too close to tell if one is within that margin. Signs are counted likewise. A percentage is null where the mean size is within the margin. Agreement between methods doesn't show that they're right.", "quantities": [{"quantity": "the energy of the fastest reaction's top, from the reactants, in eV", "methods_and_checks": ["Each member is the first loss from one small, full layer, of a molecule from its better-held half (or of the nearest pairs, for a disulfide). A molecule's going back as it came is left out of the losses by heat. Which sorts were searched depends on what lies near those molecules, such as a proton of the face's, so a difference between members may be their packings' doing. A lower path, or another reaction altogether, may exist. Plane-wave PAW DFT on slabs in the DFT code. Learned potentials proposed the structures, r²SCAN+rVV10 converged them, and any other method is a single point on those. Energies have no zero-point terms. The fastest of the searched reactions is taken for each member, by transition-state theory at 250 °C and 10 Pa, so its sort can change along the series. No rate can exceed the gas's collisions with a site. A star marks what is bound to the surface, and an amorphous face is one small patch, whose sites may not be typical. A product can fall back until its by-product leaves, or until a further step uses it up, which is assumed to take a second. An H atom that splits off an arriving molecule on a metal is assumed not to return. This method's transition states missed our check against measurements: r²SCAN+rVV10 put 18 of 19, mostly of small molecules on silicon and metals, lower against the gas than experiments do, and was off by 0.38 eV on average (76% of their mean size, or 3.7 decades in a rate at 250 °C), and rev-vdW-DF2 by 0.30 eV (59%). A second check judged r²SCAN+rVV10's mean errors by pass marks that we fixed beforehand. Its measurements are mostly of small molecules, and its desorptions mostly of weakly bound ones, near 200 K. The 55 free-energy barriers to desorption from metals were 22% off, mostly too high, which passes, but is no better than guessing one value for all (rev-vdW-DF2 was 30% off, mostly too low, and misses). Without Au and Ag r²SCAN+rVV10's error is 32%, which would miss. The 31 on bare oxides and graphite were 18% off, which passes (rev-vdW-DF2 was 29% off, and misses). The 20 prefactors of desorption were 1.5 decades off, mostly too high, which only just passes, but is no better than guessing one value for all. The 16 free-energy barriers to a first reaction on metals were 26% off, mostly too low, which misses (rev-vdW-DF2 was 26% off, mostly too low, and misses). The 14 free-energy barriers to a layer's decomposition on metals were 51% off, mostly too high, which misses, and is no better than guessing one value for all (rev-vdW-DF2 was 50% off, and misses). The worst was four times too high, in a perfect layer that left its fragments no free site, and 3 more layers gave no value. The 10 chances that a precursor reacts at a collision were 4.2 decades off, too high in 8, which misses, and is no better than guessing one value for all (rev-vdW-DF2 was 4.0 decades off, too high in 8, and misses). About half of those references are our estimates from the dose that saturates a face, whereas the calculation is for its best site. The 12 chances that H₂ or CH₄ reacts at a collision with a metal were 1.6 decades off, too high in 12, which passes (rev-vdW-DF2 was 1.0 decades off, too high in 10, and passes). The 43 full layers' densities were 27% off, which misses. On metals the outcome was right for 42 of 43 molecules that react on heating, and 18 of 27 that leave whole, which misses. Another 5 of its slowest cases hadn't ended. No rate was checked for a precursor of Mo, Ru or Hf, on a native oxide, or for any precursor on a layer. These are calculated steps on ideal slabs, and no forecast of whether or where a film grows, even where the methods agree. A rule that we built on such steps called 22 of 50 published cases of selective deposition rightly (44%), where always saying “no selectivity” gets 25."], "members": [{"member": "H₂ [hydrogen]", "note": "C₅H₄N* + H₂ → pyridine + H*. Its cell is the wider one.", "r²SCAN+rVV10": 0.7, "rev-vdW-DF2": 0.84, "optB88-vdW": 0.93}, {"member": "H₂O [water]", "note": "C₅H₄N* + H₂O → pyridine + OH*. A stretch of its way has no located saddle, and a higher one may lie there. Its cell is the wider one.", "r²SCAN+rVV10": 0.66, "rev-vdW-DF2": 0.75, "optB88-vdW": 0.67}], "agreement": {"margin": 0.03, "all methods": {"on_each_member's_sign": {"agree": 2, "disagree": 0}, "on_each_pair's_order": {"agree": 1, "disagree": 0}}, "rev-vdW-DF2 against r²SCAN+rVV10": {"on_each_member's_sign": {"agree": 2, "disagree": 0}, "on_each_pair's_order": {"agree": 1, "disagree": 0}, "mean_difference": 0.115, "mean_absolute_difference_as_percent_of_the_mean_size": 16.9, "mean_absolute_difference_in_changes_between_members_as_percent_of_their_mean_size": 125.0}, "optB88-vdW against r²SCAN+rVV10": {"on_each_member's_sign": {"agree": 2, "disagree": 0}, "on_each_pair's_order": {"agree": 1, "disagree": 0}, "mean_difference": 0.12, "mean_absolute_difference_as_percent_of_the_mean_size": 17.6, "mean_absolute_difference_in_changes_between_members_as_percent_of_their_mean_size": 550.0}}}, {"quantity": "the fastest reaction's effective free-energy barrier G at 250 °C and 10 Pa, in eV, such that its rate for a site is (kT/h) exp(−G/kT)", "methods_and_checks": ["Each member is the first loss from one small, full layer, of a molecule from its better-held half (or of the nearest pairs, for a disulfide). A molecule's going back as it came is left out of the losses by heat. Which sorts were searched depends on what lies near those molecules, such as a proton of the face's, so a difference between members may be their packings' doing. A lower path, or another reaction altogether, may exist. Plane-wave PAW DFT on slabs in the DFT code. Learned potentials proposed the structures, r²SCAN+rVV10 converged them, and any other method is a single point on those. Energies have no zero-point terms. The fastest of the searched reactions is taken for each member, by transition-state theory at 250 °C and 10 Pa, so its sort can change along the series. No rate can exceed the gas's collisions with a site. A star marks what is bound to the surface, and an amorphous face is one small patch, whose sites may not be typical. A product can fall back until its by-product leaves, or until a further step uses it up, which is assumed to take a second. An H atom that splits off an arriving molecule on a metal is assumed not to return. This method's transition states missed our check against measurements: r²SCAN+rVV10 put 18 of 19, mostly of small molecules on silicon and metals, lower against the gas than experiments do, and was off by 0.38 eV on average (76% of their mean size, or 3.7 decades in a rate at 250 °C), and rev-vdW-DF2 by 0.30 eV (59%). A second check judged r²SCAN+rVV10's mean errors by pass marks that we fixed beforehand. Its measurements are mostly of small molecules, and its desorptions mostly of weakly bound ones, near 200 K. The 55 free-energy barriers to desorption from metals were 22% off, mostly too high, which passes, but is no better than guessing one value for all (rev-vdW-DF2 was 30% off, mostly too low, and misses). Without Au and Ag r²SCAN+rVV10's error is 32%, which would miss. The 31 on bare oxides and graphite were 18% off, which passes (rev-vdW-DF2 was 29% off, and misses). The 20 prefactors of desorption were 1.5 decades off, mostly too high, which only just passes, but is no better than guessing one value for all. The 16 free-energy barriers to a first reaction on metals were 26% off, mostly too low, which misses (rev-vdW-DF2 was 26% off, mostly too low, and misses). The 14 free-energy barriers to a layer's decomposition on metals were 51% off, mostly too high, which misses, and is no better than guessing one value for all (rev-vdW-DF2 was 50% off, and misses). The worst was four times too high, in a perfect layer that left its fragments no free site, and 3 more layers gave no value. The 10 chances that a precursor reacts at a collision were 4.2 decades off, too high in 8, which misses, and is no better than guessing one value for all (rev-vdW-DF2 was 4.0 decades off, too high in 8, and misses). About half of those references are our estimates from the dose that saturates a face, whereas the calculation is for its best site. The 12 chances that H₂ or CH₄ reacts at a collision with a metal were 1.6 decades off, too high in 12, which passes (rev-vdW-DF2 was 1.0 decades off, too high in 10, and passes). The 43 full layers' densities were 27% off, which misses. On metals the outcome was right for 42 of 43 molecules that react on heating, and 18 of 27 that leave whole, which misses. Another 5 of its slowest cases hadn't ended. No rate was checked for a precursor of Mo, Ru or Hf, on a native oxide, or for any precursor on a layer. These are calculated steps on ideal slabs, and no forecast of whether or where a film grows, even where the methods agree. A rule that we built on such steps called 22 of 50 published cases of selective deposition rightly (44%), where always saying “no selectivity” gets 25."], "members": [{"member": "H₂ [hydrogen]", "note": "C₅H₄N* + H₂ → pyridine + H*. In r²SCAN+rVV10 that rate is 10^-3.4 s⁻¹. Its cell is the wider one.", "r²SCAN+rVV10": 1.7, "rev-vdW-DF2": 1.85, "optB88-vdW": 1.93}, {"member": "H₂O [water]", "note": "C₅H₄N* + H₂O → pyridine + OH*. A stretch of its way has no located saddle, and a higher one may lie there. In r²SCAN+rVV10 that rate is 10^-5.2 s⁻¹. Its cell is the wider one.", "r²SCAN+rVV10": 1.89, "rev-vdW-DF2": 1.98, "optB88-vdW": 1.9}], "agreement": {"margin": 0.05, "all methods": {"on_each_member's_sign": {"agree": 2, "disagree": 0}, "on_each_pair's_order": {"agree": 0, "disagree": 0, "too_close_to_tell": 1}}, "rev-vdW-DF2 against r²SCAN+rVV10": {"on_each_member's_sign": {"agree": 2, "disagree": 0}, "on_each_pair's_order": {"agree": 1, "disagree": 0}, "mean_difference": 0.12, "mean_absolute_difference_as_percent_of_the_mean_size": 6.7, "mean_absolute_difference_in_changes_between_members_as_percent_of_their_mean_size": 31.6}, "optB88-vdW against r²SCAN+rVV10": {"on_each_member's_sign": {"agree": 2, "disagree": 0}, "on_each_pair's_order": {"agree": 0, "disagree": 0, "too_close_to_tell": 1}, "mean_difference": 0.12, "mean_absolute_difference_as_percent_of_the_mean_size": 6.7, "mean_absolute_difference_in_changes_between_members_as_percent_of_their_mean_size": 115.8}}}]}